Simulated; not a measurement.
{"formula": "Ca4Rh7Bi6", "space_group": "Im-3m", "property": "optical response and colour of a metal", "method": {"name": "r²SCAN", "program": "dft", "known_error": "In our tests on 21 metals, its reflectance near 633 nm missed the measured one by 4 percentage points in the median, but by 19 to 28 in copper, TiN and AuAl₂, and in an earlier test by 38 in VN."}, "notes": ["The spectrum is that of independent particles, without local fields or spin–orbit coupling. The free electrons' damping isn't calculated, but taken as 0.1 eV. The transitions between bands are smeared by 0.1 eV, and their lifetimes, which would smooth peaks and dips, are left out.", "A reflectance is a flat surface's at normal incidence, and the colour is that of its mirror reflection in daylight. They and ε are means over polarisations. The film is free-standing and has that mean ε, and the sunlight is AM1.5G. The sphere is far smaller than the wavelength, and a value for a range is a mean over photon energy. The dip is the lowest clear local minimum from 390 to 750 nm, and its place is only rough.", "The lowest plasmon is taken as the first energy at which ε₁ rises through zero with an ε₂ under 2, or under 5 if that zero is sharp. The strongest peak of energy loss can lie far higher. Over 8 eV ε₁ often grazes zero, so the plasmon can be many eV wide, and another zero could have counted. Its energy hasn't been tested against measurement."], "structure": {"cell": {"a": 8.947}, "sites": [["Ca", "8c", 0.25, 0.25, 0.25], ["Rh", "2a", 0, 0, 0], ["Rh", "12d", 0.25, 0, 0.5], ["Bi", "12e", 0.3166, 0, 0]], "relaxed_in": "r²SCAN", "starting_structure": "a calculated one from the Alexandria database"}, "values": {"unscreened_plasma_energy_of_free_electrons_eV": 2.6, "lowest_plasmon_eV": 14.02, "interband_onset_eV": null, "reflectance_percent": {"450 nm": 49, "550 nm": 52, "633 nm": 59, "650 nm": 59}, "permittivity_at_633_nm": {"ε1": -5.4, "ε2": 19}, "dip_in_reflectance": {"wavelength_nm": 550, "reflectance_percent": 52}, "interband_ε2": {"0.5 eV": 93, "0.75 eV": 40, "1 eV": 35, "1.25 eV": 25, "1.5 eV": 27, "2 eV": 18, "3 eV": 7.6, "5 eV": 7.7}, "plasmonic_quality_−ε1/ε2_at_633_nm": 0.28, "colour_CIELAB": {"L*": 79, "a*": 0, "b*": 5, "C*": 5}, "sunlight_absorbed_by_an_opaque_piece_percent": 42, "daylight_through_a_10_nm_film_percent": 28, "absorption_of_a_small_sphere_in_water_um2_per_um3": {"400 to 700 nm": 22, "700 to 1350 nm": 5.4}, "mean_interband_ε2_from_800_to_2500_nm": 38}, "ground_state": {"method": "r²SCAN", "program": "dft", "energy_above_hull_meV_per_atom": 0, "magnetic_order": "none"}, "notes_on_the_results": {"notes": ["The mean ε₁ first rises through zero at 0.24 eV, but with an ε₂ of 176 that is too damped to count as a plasmon. The lowest zero that is sharp, or has little loss, is the plasmon at 14.02 eV.", "Up to 8 eV, the mean ε₂ of the transitions between bands has a local peak of 8.2 at 6.0 eV. It is already over 1 at 0.3 eV, the lowest energy that is looked at, so no onset is given. A clear window, in which it stays under 1 just above the plasmon, is looked for only where the plasmon lies under 5 eV.", "Between 0.5 and 5 eV, a small sphere of it in water absorbs with its most prominent peak at 2.92 eV, where its cross-section for each volume is 38 μm² per μm³ and ε is −1.7 + 7.8i. By 5 eV that cross-section has risen further, to 54. The sphere's plasmon needs ε₁ near −3.5 and a small ε₂."]}, "run_times": {"this_property": ["r²SCAN single point with independent-particle optics (17 atoms, 6×6×6 k-mesh, 282 bands, k·p interpolation between the k-points): 2.4 min on 4 vCPUs (AMD EPYC)."]}}